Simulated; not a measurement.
{"formula": "CuHgPaTe3", "space_group": "P2_1/m", "property": "spin–orbit splittings at the band edges", "method": {"name": "r²SCAN with spin–orbit coupling", "program": "dft", "known_error": "In our tests on 11 semiconductors with no atom heavier than tellurium, r²SCAN's split-off energies were typically 5% under the measured ones (in Carrier and Wei, arXiv:cond-mat/0403409), while its gaps are usually too narrow, and its spin splittings have had only one test against measurement (Sakano et al., arXiv:1205.3005)."}, "notes": ["The bands, and so the gap, were made self-consistent with spin–orbit coupling, with no atom moved.", "The crystal has an inversion, which with time reversal keeps every level twofold, so no band's spins are split.", "Coordinates of k are in the reciprocal axes of the conventional cell.", "The remaining notes are on the crystal's structure and ground state.", "Few compounds of Pa have been made, so a missing competing phase is likelier than usual.", "The ground state's two gaps alone don't show whether spin–orbit coupling has inverted the bands.", "r²SCAN+rVV10 puts Cu's and Ag's filled d levels too high, so such a compound's gap is typically 0.6 to 1.1 eV too narrow, and can close.", "With spin–orbit coupling a gap in r²SCAN+rVV10 is usually too narrow, unless the bands are inverted, so it needn't be nearer the real one than the gap without."], "caution": "Some of these results are doubtful; see the notes after them.", "structure": {"cell": {"a": 9.818, "b": 4.206, "c": 10.073, "beta": 111.5}, "sites": [["Cu", "2e", 0.0901, 0.25, 0.109], ["Hg", "2e", 0.2178, 0.25, 0.7534], ["Pa", "2e", 0.69, 0.25, 0.665], ["Te", "2e", 0.1116, 0.25, 0.375], ["Te", "2e", 0.5382, 0.25, 0.3369], ["Te", "2e", 0.8026, 0.25, 0.9757]], "relaxed_in": "r²SCAN+rVV10", "starting_structure": "a calculated one from the Alexandria database"}, "values": {"r²SCAN_gap_without_the_coupling_eV": 0.4, "r²SCAN_gap_with_the_coupling_eV": 0.25, "valence_top_at": "zone-boundary point k = (0, 0, 0.5)", "conduction_bottom_at": "near k = (0, 0.33, 0.5)", "valence_spin_splitting_meV": 0, "valence_spin_splitting_coefficient_α_eV_Å": 0, "conduction_spin_splitting_meV": 0, "conduction_spin_splitting_coefficient_α_eV_Å": 0}, "ground_state": {"method": "r²SCAN+rVV10", "program": "dft", "energy_above_hull_meV_per_atom": 76, "magnetic_order": "none"}, "notes_on_the_results": {"notes": ["In so narrow a gap the coupling may have inverted the bands, which this calculation doesn't check.", "Without the coupling, neither edge is a threefold level that lies clear of the other bands, so no split-off energy is given."]}, "run_times": {"this_property": ["r²SCAN single point, 2 runs (12 atoms): 23 s (24 k-points) and 52 s (100 k-points) on 4 vCPUs (Intel Xeon).", "r²SCAN single point with band energies, 2 runs (12 atoms, 60 k-points): 14 s (bands at 38 k-points) and 23 s (bands at 120 k-points) on 16 vCPUs (Intel Xeon).", "r²SCAN single point with band energies (12 atoms, 60 k-points, bands at 10 k-points): 37 s on 4 vCPUs (Intel Xeon).", "r²SCAN+SOC single point with band energies (12 atoms, 40 k-points, with a search for the band edges over many further k-points): 33 s on 16 vCPUs (Intel Xeon).", "Together these used 26 vCPU-minutes."]}}